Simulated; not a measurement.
{"formula": "PdPb2", "space_group": "I4/mcm", "property": "relaxed structure and ground state", "method": {"name": "SCAN", "program": "VASP 6.6.1", "in_general": "The crystal is relaxed with density functional theory in VASP, a plane-wave PAW code, using SCAN, a meta-GGA functional, with spin. DFT starts from a learned potential's guess (PET-MAD or PET-OMat) where that lies near the starting structure, and from the starting structure too where the guess goes far. A few collinear magnetic orders are tried wherever a moment survives, and the relaxation keeps the starting symmetry unless such an order lowers it. All this is at 0 K, for perfectly ordered crystals, without zero-point energy, spin–orbit coupling, a Hubbard U or long-range dispersion forces. VASP gives the energies, forces and stresses, and our own optimiser moves the atoms and the cell, with the stress corrected for the finite cutoff."}, "values": {"volume_Å3_per_atom": 23.34, "density_g_per_cm3": 12.35, "formation_energy_eV_per_atom": -0.184, "band_gap_eV": 0.0, "magnetic_order": "none"}, "structure": {"cell": {"a": 6.888, "c": 5.904}, "sites": [["Pd", "4a", 0, 0, 0.25], ["Pb", "8h", 0.163, 0.663, 0]], "relaxed_in": "SCAN", "starting_structure": "a measured one from the Crystallography Open Database", "before_relaxation": {"space_group": "I4/mcm", "cell": {"a": 6.865, "c": 5.844}, "sites": [["Pd", "4a", 0, 0, 0.25], ["Pb", "8h", 0.1636, 0.6636, 0]]}}, "measured": ["Measured at an unlisted temperature: a = 6.865 Å and c = 5.844 Å (Havinga et al., Journal of the Less-Common Metals 27, 169, 1972; COD 1524520). The relaxed volume is 1.7% larger. In the measured cell, the relaxed fractional coordinates put every atom within 0.01 Å of its measured place."], "notes_on_the_results": {"notes": ["Relaxed PdPb₂: space group I4/mcm, 6 atoms in the primitive cell, 23.34 Å³ per atom, 12.35 g/cm³", "Neighbours: Pd has 2 Pd at 2.95 Å and 8 Pb at 2.97 Å. Pb has 4 Pd at 2.97 Å and 11 Pb at 3.18 to 3.71 Å.", "Formation energy: −0.184 eV per atom, from fcc Pd (space group Fm-3m, ferromagnetic in SCAN, unlike the real metal) and fcc Pb (space group Fm-3m).", "Magnetism: no moments. No lower state came from starting with parallel spins.", "Band gap (SCAN): none, so it is a metal. The density of states at the Fermi level, averaged over about 0.1 eV, is 0.51 per eV per atom."]}, "run_times": {"this_calculation": ["VASP, SCAN single point, 4 runs (6 atoms): from 2.0 min (32 k-points, spin-polarised, light settings) to 4.5 min (192 k-points, spin-polarised, light settings) on 4 vCPUs (AMD EPYC), summing to 12 min.", "The learned potential PET-OMat, finite-difference Hessian to precondition DFT's relaxation (6 atoms): 11 s on 4 vCPUs (Intel Xeon).", "VASP, SCAN relaxation (6 atoms, 144 k-points, 4 steps): 5.0 min on 16 vCPUs (AMD EPYC).", "VASP, SCAN single point with band energies (6 atoms, 7×7×7 k-mesh, bands at 95 k-points): 4.9 min on 16 vCPUs (AMD EPYC).", "Together these used 3.5 vCPU-hours."]}}